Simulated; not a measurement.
{"material": "amorphous HfSiO₄", "defect": "Nb in place of Hf", "method": "These results are calculated by density functional theory, in the hybrid HSE06 unless a key names another functional. The film is modelled by 6 periodic cells, with no surface, which were chosen from 8 for a low energy, a wide gap and few dangling bonds. First the learned potential PET-MAD-S 1.6 quenched them from the melt at about 70 K/ps, with springs to keep hot anions from pairing. r²SCAN then aged each by keeping whichever of over 100 local disturbances lowered it, and r²SCAN+rVV10 relaxed it to zero stress. Plain r²SCAN then relaxed its atoms once more. Each site is a random Hf atom of a cell. The film only relaxes about the defect, and isn't melted or annealed with it, so an impurity that was there during growth may be bonded otherwise. Our plane-wave PAW DFT code relaxed each charge at fixed volume and spin, first in r²SCAN (500 eV) from distorted starts and from the neighbouring charges' structures, and then in HSE06 (450 eV) from the best of those, at Γ. Spin–orbit coupling and zero-point motion are left out. Charged cells have Kumagai and Oba's correction, and vertical levels that of Gake et al., both in our own code, with the film's dielectric constants from perturbation theory in r²SCAN, at Γ in one to three of its cells.", "known_error": "In our tests, mostly on vacancies, H and main-group guests in oxides and nitrides, a site's thermodynamic level in HSE06 moved by 0.05 eV in VASP at the same structures (root mean square), by 0.2 in a cell four times as large, and by 0.2 with 60% more starts, which moved a mean of six sites by 0.1. Most hardly moved, and a few by 1 eV or more. Those starts moved HSE06's vertical levels by 0.4 eV, and formation energies in both HSE06 and r²SCAN by 0.2, apart from two sites in Si₃N₄. Where we compared them, HSE06's gaps of such cells lay from about 1.5 eV under measured ones (SiO₂ and AlN) to about 1 over (Nb₂O₅), so whether a level near an edge is in a real film's gap isn't settled.", "check_against_measurements": "In HSE06, eleven vertical levels in amorphous oxides were 0.9 eV from measured absorption, photoemission and detrapping energies (root mean square), which misses our bar of 0.6, though an absorption also has the attraction that these leave out. The error in a change was 1.2 eV, against 2.1 for predicting none. HSE06's thermodynamic levels in two silicate glasses failed against redox potentials in melts: under 80% of pairs were in order, and changes were worse than predicting none. A melt compensates each charge and these cells don't, and the errors follow the defect's charge, by about 1 eV for each unit.", "definitions": "A level is the Fermi level at which two relaxed charges are equal in energy, whatever barrier lies between them. A vertical level keeps the atoms of its first charge, and has no attraction between electron and hole. Each method's edges are its own highest filled and lowest empty levels of the same cell with nothing added. They can be tail states, and they and the film's own traps can lie on the miscoordinated atoms that a fast quench leaves. U is the level at which a charge gains an electron less that at which it loses one. It is given only at sites where every carrier is on or beside the defect, and the spin on the Nb changes in both steps with no bond between anions made or broken, so its mean needn't be the difference of the mean levels. A carrier counts as spread if under about half of it lies in a sphere of 15 atoms' volume. So small a cell can't hold a shallow, hydrogen-like state. A state with no unpaired electron is spin-restricted. Each method has its own state of each charge, which is the lowest that it found, except that one with a spread carrier has to be 0.7 eV lower to count, and one with a carrier trapped elsewhere 0.5 eV. Charges that weren't tried can be lower, as the film itself can trap further carriers. A bond is any contact within 0.45 Å of the covalent radii's sum that no third atom bridges at over 80°. Formation energies have the Fermi level at the method's own valence edge, and exchange atoms with bcc Nb and hcp Hf. They leave out what the glass itself gained, where undoing the defect shows a gain. If the Nb held all the change, its formal valence would be the charge plus 4. An atom's spin or share is that in its Voronoi cell.", "charges_tried": ["+1", "0", "−1"], "site": "6 of 6", "place_angstrom": [11.15, 4.14, 5.41], "bonds_of_the_Hf_that_was_there_in_r2scan": "O at 2.00, O at 2.03, O at 2.10, O at 2.11, O at 2.12, O at 2.22 Å", "the_host_cells_atoms_by_number_of_bonds_in_r2scan": {"Hf": {"5": 3, "6": 12, "7": 3}, "O": {"2": 36, "3": 36}, "Si": {"4": 18}}, "structure_before_relaxing_made_from_the_r2scan_host": {"lattice_angstrom": [[11.503, -0.005, 0.246], [-0.005, 11.708, -0.087], [0.246, -0.087, 11.244]], "positions_angstrom": {"Hf1": [4.73, 9.12, 5.4], "Hf2": [11.22, 11.03, 1.56], "Hf3": [3.26, 10.63, 8.06], "Hf4": [6.1, 2.56, 10.02], "Hf5": [0.31, 0.24, 9.45], "Hf6": [7.0, 9.18, 3.42], "Hf7": [7.96, 3.81, 1.02], "Hf8": [5.01, 0.48, 4.88], "Hf9": [8.44, 10.36, 5.98], "Hf10": [10.75, 2.57, 1.66], "Hf11": [3.76, 6.9, 3.51], "Hf12": [0.2, 5.58, 2.58], "Hf13": [6.19, 4.19, 4.73], "Hf14": [1.15, 3.53, 7.86], "Hf15": [9.31, 4.44, 9.1], "Hf16": [8.78, 1.14, 3.91], "Hf17": [2.84, 3.65, 4.81], "O18": [5.08, 11.12, 8.54], "O19": [7.39, 2.62, 5.31], "O20": [8.07, 10.08, 10.47], "O21": [9.92, 3.2, 11.4], "O22": [4.56, 1.51, 2.3], "O23": [4.51, 2.45, 4.93], "O24": [8.38, 10.76, 4.04], "O25": [1.13, 10.72, 4.95], "O26": [1.14, 11.14, 7.56], "O27": [5.47, 7.88, 3.83], "O28": [8.85, 7.53, 6.06], "O29": [4.18, 7.17, 1.52], "O30": [2.45, 2.82, 10.64], "O31": [10.13, 10.99, 9.15], "O32": [10.37, 10.15, 6.42], "O33": [10.85, 6.95, 7.58], "O34": [1.98, 6.53, 2.33], "O35": [0.61, 4.25, 0.92], "O36": [5.68, 4.45, 6.58], "O37": [0.27, 2.0, 8.65], "O38": [9.81, 2.66, 5.28], "O39": [4.0, 8.75, 7.37], "O40": [4.64, 1.43, 10.72], "O41": [2.02, 6.72, 7.61], "O42": [6.63, 2.12, 0.71], "O43": [2.31, 2.56, 3.18], "O44": [0.53, 8.11, 9.31], "O45": [8.84, 2.58, 2.45], "O46": [6.76, 9.24, 5.72], "O47": [8.51, 5.93, 8.13], "O48": [2.34, 0.88, 1.07], "O49": [6.34, 3.58, 2.67], "O50": [1.36, 5.11, 4.4], "O51": [9.48, 10.23, 1.32], "O52": [10.56, 0.79, 2.93], "O53": [6.78, 1.02, 3.3], "O54": [6.97, 9.44, 1.51], "O55": [10.72, 6.71, 1.57], "O56": [3.85, 10.98, 6.02], "O57": [3.78, 7.14, 5.62], "O58": [7.65, 5.52, 4.67], "O59": [10.01, 5.72, 10.44], "O60": [7.64, 3.94, 10.27], "O61": [2.98, 5.41, 11.24], "O62": [4.44, 6.16, 8.07], "O63": [8.8, 0.68, 6.1], "O64": [1.87, 8.01, 0.22], "O65": [6.29, 0.24, 6.39], "O66": [1.07, 8.8, 6.71], "O67": [2.98, 0.01, 3.55], "O68": [2.47, 0.39, 9.62], "O69": [3.12, 4.03, 7.05], "O70": [11.27, 0.98, 0.4], "O71": [0.74, 10.19, 10.8], "O72": [3.01, 9.03, 3.99], "O73": [6.84, 1.36, 8.74], "O74": [4.89, 3.74, 9.03], "O75": [7.73, 10.74, 7.99], "O76": [4.26, 5.01, 4.05], "O77": [1.16, 2.95, 5.82], "O78": [8.34, 5.67, 1.42], "O79": [8.46, 7.83, 3.58], "O80": [10.28, 5.95, 4.47], "O81": [1.17, 4.69, 9.47], "O82": [10.96, 4.36, 7.49], "O83": [5.42, 10.47, 3.91], "O84": [8.8, 7.98, 0.19], "O85": [8.98, 8.61, 8.41], "O86": [11.08, 3.72, 3.33], "O87": [8.7, 2.96, 7.78], "O88": [1.09, 10.15, 2.43], "O89": [2.82, 9.36, 9.46], "Si90": [2.98, 1.28, 2.51], "Si91": [8.6, 2.3, 6.36], "Si92": [3.53, 7.18, 7.22], "Si93": [1.56, 8.88, 10.3], "Si94": [0.46, 10.25, 6.33], "Si95": [6.07, 2.03, 2.23], "Si96": [6.41, 0.03, 7.99], "Si97": [2.75, 6.85, 0.89], "Si98": [9.26, 7.24, 7.6], "Si99": [3.07, 1.34, 10.81], "Si100": [0.71, 7.64, 7.78], "Si101": [1.84, 4.31, 10.87], "Si102": [9.43, 6.55, 0.59], "Si103": [4.55, 4.57, 7.71], "Si104": [8.79, 6.67, 4.64], "Si105": [8.82, 10.08, 9.07], "Si106": [8.27, 9.43, 0.6], "Si107": [2.06, 10.32, 3.7], "Nb108": [11.15, 4.14, 5.41]}}, "gap_in_hse06_ev": 5.85, "gap_in_r2scan_ev": 4.68, "levels": [{"charges": "+1/0", "above_valence_edge_in_hse06_ev": 3.79, "below_conduction_edge_in_hse06_ev": 2.07, "above_valence_edge_in_r2scan_ev": 3.03}, {"charges": "0/−1", "above_valence_edge_in_hse06_ev": 4.6, "below_conduction_edge_in_hse06_ev": 1.26, "above_valence_edge_in_r2scan_ev": 3.79}], "vertical_levels": [{"from_charge": "+1", "to_charge": "0", "above_valence_edge_in_hse06_ev": 5.04, "below_conduction_edge_in_hse06_ev": 0.81}, {"from_charge": "0", "to_charge": "+1", "above_valence_edge_in_hse06_ev": 2.26, "below_conduction_edge_in_hse06_ev": 3.59}, {"from_charge": "0", "to_charge": "−1", "above_valence_edge_in_hse06_ev": 5.89, "below_conduction_edge_in_hse06_ev": -0.03, "notes_on_hse06": ["Here it lies within the conduction band."]}, {"from_charge": "−1", "to_charge": "0", "above_valence_edge_in_hse06_ev": 3.33, "below_conduction_edge_in_hse06_ev": 2.53}], "u_by_charge_in_hse06_ev": {"0": 0.81}, "states_in_hse06": [{"charge": "+1", "unpaired_electrons": 0, "lowest_of_the_charges_tried_at_fermi_levels": "below 3.79 eV", "formation_energy_in_r2scan_ev": 0.1, "correction_included_in_hse06_ev": 0.05, "bonds_of_the_added_Nb": "O at 1.87, O at 1.91, O at 1.94, O at 1.95, O at 2.03, O at 2.23 Å", "unpaired_electrons_tried_in_either_method": [0], "starts": {"HSE06": 1, "r²SCAN": 6}, "largest_force_ev_per_angstrom": 0.03, "relaxed_positions_of_atoms_that_moved_over_0.15_angstrom": {"Hf4": [5.93, 2.59, 10.06], "Hf7": [7.76, 3.88, 1.16], "Hf9": [8.38, 10.51, 6.05], "Hf10": [10.6, 2.6, 1.5], "Hf14": [1.12, 3.56, 7.67], "Hf15": [8.98, 4.45, 9.38], "Hf17": [2.95, 3.61, 4.7], "O19": [7.45, 2.72, 5.41], "O21": [9.61, 3.2, 11.31], "O22": [4.58, 1.3, 2.34], "O26": [1.14, 10.94, 7.59], "O28": [8.93, 7.24, 6.15], "O30": [2.38, 2.81, 10.8], "O33": [10.7, 6.85, 8.01], "O35": [0.39, 4.32, 0.76], "O37": [0.3, 1.96, 8.4], "O39": [3.78, 8.75, 7.33], "O41": [1.9, 6.64, 7.47], "O44": [0.77, 8.19, 9.26], "O47": [8.3, 5.98, 8.38], "O52": [10.49, 0.86, 2.81], "O60": [7.32, 4.09, 10.43], "O63": [8.89, 0.82, 6.11], "O66": [0.74, 8.62, 6.59], "O73": [6.77, 1.56, 8.66], "O74": [4.73, 3.72, 9.01], "O75": [7.73, 10.91, 8.07], "O77": [1.19, 2.84, 5.6], "O80": [10.33, 5.84, 4.38], "O81": [1.18, 4.56, 9.35], "O82": [11.15, 4.5, 7.0], "O85": [8.83, 8.69, 8.3], "O87": [8.91, 3.1, 7.81], "O89": [3.03, 9.52, 9.63], "Si91": [8.71, 2.43, 6.4], "Si93": [1.71, 8.98, 10.32], "Si98": [9.14, 7.18, 7.74], "Nb108": [11.33, 4.02, 5.2]}}, {"charge": "0", "unpaired_electrons": 1, "carriers": "on or beside the defect", "lowest_of_the_charges_tried_at_fermi_levels": "above 3.79 eV and below 4.60 eV", "formation_energy_in_r2scan_ev": 3.13, "bonds_of_the_added_Nb": "O at 1.93, O at 2.00, O at 2.03, O at 2.10, O at 2.14, O at 2.23 Å", "atoms_with_most_spin": [{"atom": "Nb108", "spin": 0.76}], "unpaired_electrons_tried_in_either_method": [1], "starts": {"HSE06": 1, "r²SCAN": 8}, "largest_force_ev_per_angstrom": 0.014, "relaxed_positions_of_atoms_that_moved_over_0.15_angstrom": {"O33": [10.81, 6.91, 7.72], "O66": [0.94, 8.74, 6.65]}}, {"charge": "−1", "unpaired_electrons": 2, "carriers": "on or beside the defect", "lowest_of_the_charges_tried_at_fermi_levels": "above 4.60 eV", "formation_energy_in_r2scan_ev": 6.92, "correction_included_in_hse06_ev": 0.24, "bonds_of_the_added_Nb": "O at 2.01, O at 2.08, O at 2.08, O at 2.19, O at 2.23, O at 2.35 Å", "atoms_with_most_spin": [{"atom": "Nb108", "spin": 1.45}], "other_minima": [{"uncorrected_energy_over_this_in_hse06_ev": 0.36, "unpaired_electrons": 0}], "unpaired_electrons_tried_in_either_method": [0, 2], "starts": {"HSE06": 2, "r²SCAN": 12}, "largest_force_ev_per_angstrom": 0.026, "relaxed_positions_of_atoms_that_moved_over_0.15_angstrom": {"O30": [2.5, 2.78, 10.79], "O65": [6.23, 0.35, 6.48], "O73": [6.9, 1.29, 8.87], "O81": [1.32, 4.62, 9.47], "O82": [10.85, 4.33, 7.66]}}]}